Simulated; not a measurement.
{"formula": "PdB2O4", "space_group": "I-42d", "property": "effective masses", "method": {"name": "r²SCAN without spin–orbit coupling or phonons, as the bare bands' conductivity masses, averaged over each edge's carriers at 300 K", "program": "The DFT code and BoltzTraP2 26.3.1"}, "notes": ["A carrier's mass is the harmonic mean over directions.", "The distance to the next band is the least at one k-point, among the states within 0.1 eV of the edge.", "Coordinates of k are in the reciprocal axes of the conventional cell.", "The remaining notes are on the crystal's structure and ground state.", "In our tests on compounds of Rh, Ir, Pd, Pt or Au with oxygen or a halogen, the gap in r²SCAN was typically 30 to 50% narrower than HSE06's, which may itself be too wide."], "caution": "Some of these results are doubtful; see the notes after them.", "values": {"electron_mass_mₑ": 1.3, "electron_masses_by_direction_mₑ": {"in the ab plane": 0.96, "along c": 4.4}, "electron_density_of_states_mass_mₑ": 1.5, "effective_density_of_conduction_states_at_300_K_per_cm3": 4.5e+19, "conduction_bottom_at": "Γ", "distance_to_the_next_conduction_band_eV": 0.65, "hole_mass_mₑ": 4.4, "hole_masses_by_direction_mₑ": {"in the ab plane": 4.5, "along c": 4.2}, "hole_density_of_states_mass_mₑ": 5.6, "effective_density_of_valence_states_at_300_K_per_cm3": 3.3e+20, "valence_top_at": "near k = (0, 0, 0.37)", "distance_to_the_next_valence_band_eV": 0.07}, "structure": {"cell": {"a": 11.685, "c": 5.709}, "sites": [["Pd", "4a", 0, 0, 0], ["Pd", "8d", 0.4196, 0.25, 0.125], ["B", "8d", 0.9992, 0.25, 0.125], ["B", "16e", 0.1483, 0.6846, 0.4465], ["O", "8d", 0.2487, 0.25, 0.125], ["O", "8d", 0.5893, 0.25, 0.125], ["O", "16e", 0.0698, 0.6625, 0.248], ["O", "16e", 0.0736, 0.1872, 0.2913]], "relaxed_in": "r²SCAN", "starting_structure": "a measured one from the Crystallography Open Database"}, "ground_state": {"method": "r²SCAN", "program": "dft", "energy_above_hull_meV_per_atom": 0, "magnetic_order": "none"}, "notes_on_the_results": {"notes": ["The gap of these bands, 1.22 eV, is well under HSE06's with spin–orbit coupling, 2.91, so their edges may be other states than the real ones, or have other shapes."], "on_the_method": {"known_error": "We have no test on bands as narrow as its holes', whose masses depend strongly on the functional, and whose real carriers often hop as small polarons."}}, "run_times": {"this_property": ["r²SCAN single point with band energies, 5 runs (42 atoms, 24 k-points): from 14 s (bands at 26 k-points) to 98 s (bands at 320 k-points) on 16 vCPUs (AMD EPYC), summing to 4.6 min.", "BoltzTraP2, band interpolation and Boltzmann transport (42 atoms, 10 bands, 229 irreducible k-points): 4 s on 4 vCPUs (AMD EPYC).", "Together these used 73 vCPU-minutes."]}}